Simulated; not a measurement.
{"formula": "MgWFe4", "space_group": "F-43m", "property": "magnetic moments under pressure", "method": {"name": "r²SCAN, from cells of slightly less and more volume with the shape and atoms relaxed, at 0 K", "program": "dft", "known_error": "In our tests of r²SCAN on three strongly magnetic metals, the net moment's fall with pressure was within 12% of the measured one in two of them, but three times too small in YFe₂, and in 29 crystals whose d ln m/d ln V was 1 or more, another meta-GGA found no magnetic order in half, and typically differed by a factor of two in the rest."}, "notes": ["The values leave out spin–orbit coupling.", "The remaining notes are on the crystal's structure and ground state.", "r²SCAN puts the magnetic metals Cr, Fe and Co too low in energy beside many of their compounds, so one that has been made can seem unstable, most of all where that element is among its competing phases.", "The magnetic orders were compared without spin–orbit coupling, which is strong on W, and can change which is lowest.", "r²SCAN can give a metal moments that are too large, or that the real one lacks, and can choose the wrong order."], "values": {"log_moment_slope_with_log_volume": 1.43, "hydrostatic_bulk_modulus_GPa": 154}, "structure": {"cell": {"a": 6.791}, "sites": [["Mg", "4a", 0, 0, 0], ["W", "4c", 0.25, 0.25, 0.25], ["Fe", "16e", 0.6254, 0.6254, 0.6254]], "relaxed_in": "r²SCAN", "starting_structure": "a calculated one from the Alexandria database"}, "ground_state": {"method": "r²SCAN", "program": "dft", "energy_above_hull_meV_per_atom": 199, "magnetic_order": "ferrimagnetic"}, "notes_on_the_results": {"notes": ["With 2% less and more volume (steps of 0.02 in ln V), and the shape and atoms relaxed, in the same magnetic order, the pressure changes by +3.14 and −3.00 GPa, which is a bulk modulus of 154 GPa.", "The integral of the spin density's size, which is 1.93 μB per atom, changes by −3.05% when squeezed and by +2.65% when stretched, so d ln m/d ln V is 1.43. The net moment changes by −0.144 and +0.099 μB per formula unit."]}, "run_times": {"this_property": ["r²SCAN relaxation in a fixed cell, 3 runs (6 atoms, 10×10×10 k-mesh, spin-polarised): from 8 s (2 steps) to 11 s (3 steps) on 16 vCPUs, summing to 27 s."]}}